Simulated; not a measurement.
{"formula": "Cu2TeSe3", "space_group": "Cc", "property": "spin–orbit splittings at the band edges", "method": {"name": "r²SCAN with spin–orbit coupling", "program": "dft", "known_error": "In our tests on 11 semiconductors with no atom heavier than tellurium, r²SCAN's split-off energies were typically 5% under the measured ones (in Carrier and Wei, arXiv:cond-mat/0403409), while its gaps are usually too narrow, and its spin splittings have had only one test against measurement (Sakano et al., arXiv:1205.3005)."}, "notes": ["The bands, and so the gap, were made self-consistent with spin–orbit coupling, with no atom moved.", "Coordinates of k are in the reciprocal axes of the conventional cell.", "The remaining notes are on the crystal's structure and ground state.", "r²SCAN puts Cu's and Ag's filled d levels too high, so such a compound's gap is typically 0.6 to 1.1 eV too narrow, and can close."], "caution": "Some of these results are doubtful; see the notes after them.", "structure": {"cell": {"a": 6.773, "b": 11.558, "c": 7.581, "beta": 109.39}, "sites": [["Cu", "4a", 0, 0.0588, 0], ["Cu", "4a", 0.0455, 0.2601, 0.5172], ["Te", "4a", 0.0082, 0.3677, 0.9713], ["Se", "4a", 0.3646, 0.0604, 0.0403], ["Se", "4a", 0.406, 0.3965, 0.1572], ["Se", "4a", 0.4131, 0.2849, 0.6814]], "relaxed_in": "r²SCAN", "starting_structure": "a calculated one from the Alexandria database"}, "values": {"r²SCAN_gap_without_the_coupling_eV": 0.52, "r²SCAN_gap_with_the_coupling_eV": 0.42, "valence_top_at": "near k = (0, 0.06, 0)", "conduction_bottom_at": "near k = (0.26, 0.99, 0.3)", "valence_spin_splitting_meV": 29, "valence_spin_splitting_coefficient_α_eV_Å": 0.5, "conduction_spin_splitting_meV": 100}, "ground_state": {"method": "r²SCAN", "program": "dft", "energy_above_hull_meV_per_atom": 57, "magnetic_order": "none"}, "notes_on_the_results": {"notes": ["r²SCAN's gap with the coupling, 0.42 eV, is well under HSE06's with spin–orbit coupling, 0.98, which can make the spin splittings many times too large.", "Without the coupling, neither edge is a threefold level that lies clear of the other bands, so no split-off energy is given.", "Spins at the valence edge: the band's two branches lie 29 meV apart. The edge lies 0.034 Å⁻¹ from Γ, where time reversal makes them meet, and 10 meV higher than the band there. Near Γ they part by 2αk, with a linear coefficient α of 0.50 eV Å along [0 1 0], 0.13 roughly along [1 0 1], and next to nothing at right angles to both. The spins keep mostly to one axis, roughly along [1 0 1]. Their component along it makes up 99% of their squared length, with each direction of k weighted by its splitting squared. But the spin–orbit field that splits the branches keeps less to one axis than the spins do, since they follow it more fully along some axes than along others. The field's share, which is the largest α² over the sum of α² along α's three principal axes, is 94%, and counts as the overall share. Rashba's pattern makes up 60% of the spins' squared length, with the same weights.", "Spins at the conduction edge: the band's two branches lie 103 meV apart, with their spins along [0 1 0]. The edge is a valley away from the k-points at which time reversal makes them meet, so it has no linear coefficient. Of such points the band comes nearest to the edge at the zone-boundary point k = (0, 1, 0), 184 meV higher, near which its branches part by 2αk, with α of 0.34 eV Å along [0 1 0], 0.21 roughly along [0 0 1], and next to nothing at right angles to both."]}, "run_times": {"this_property": ["r²SCAN+SOC single point with band energies (12 atoms, 63 k-points, with a search for the band edges over many further k-points): 2.8 min on 16 vCPUs (Intel Xeon)."]}}